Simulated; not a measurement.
{"formula": "Ag3Sn4", "space_group": "C2/m", "property": "relaxed structure and formation energy", "method": {"name": "r²SCAN", "program": "dft", "known_error": "On alloys and other crystals with few anions or none in our tests, it missed measured formation enthalpies by 0.05 eV per atom and volumes by 1.5% on average. Its competing phases and elements may have used any of our builds. Put on one zero, their energies agreed within 0.13 meV per atom in nine of ten, but about one magnetic run in fifty ended in another state."}, "notes": ["A learned potential took the relaxation's first steps, and DFT finished it. No distortion of lower symmetry was looked for, except any that an order of spins or orbitals brings, so the crystal may be unstable against one.", "The values with spin–orbit coupling rest on a further run, with no atom moved. All the others leave it out.", "The hull is built from a list of measured and predicted phases of these elements, in the same method. Most of those were relaxed by a learned potential and then loosely by DFT, which in a few left the potential's cell as it was.", "In our tests the cohesive energies of 22 transition metals missed by 0.4 eV per atom on average, and a compound carries its elements' errors in proportion.", "The states at the Fermi level are averaged over about 0.1 eV.", "A label such as Ag1 counts that element's sites, in the structure's order.", "The formation energy is relative to fcc Ag and grey Sn.", "Our list of phases has no other structure of this formula, so none was compared.", "r²SCAN puts grey tin, the reference for Sn, about 0.1 eV per atom too far below white tin, the metal (against the real difference in Mehl et al., arXiv:2010.07168). So a metal's formation energy can be about 0.1 eV too high for each Sn atom, as our fit to measured intermetallics also finds, with a wide scatter. That changes its energy above the hull only where elemental Sn is a competing phase."], "structure": {"cell": {"a": 13.237, "b": 4.437, "c": 5.873, "beta": 107.9}, "sites": [["Ag", "2a", 0, 0, 0], ["Ag", "4i", 0.2147, 0, 0.3364], ["Sn", "4i", 0.1752, 0, 0.8186], ["Sn", "4i", 0.4402, 0, 0.6772]], "relaxed_in": "r²SCAN", "before_relaxation": {"source": "a calculated one from the Alexandria database", "space_group": "C2/m", "cell": {"a": 13.37, "b": 4.504, "c": 5.895, "beta": 108.4}, "sites": [["Ag", "2a", 0, 0, 0], ["Ag", "4i", 0.2159, 0, 0.3296], ["Sn", "4i", 0.1716, 0, 0.8074], ["Sn", "4i", 0.4383, 0, 0.6761]]}}, "values": {"formation_energy_eV_per_atom": 0.108, "energy_above_hull_meV_per_atom": 108, "cohesive_energy_eV_per_atom": 2.99, "band_gap_eV": 0.0, "states_at_fermi_level_per_eV_per_atom": 0.35, "unenhanced_sommerfeld_coefficient_mJ_per_K2_per_mol_of_atoms": 0.83, "density_g_per_cm3": 8.08, "volume_Å3_per_atom": 23.44, "magnetic_order": "none", "formation_energy_with_spin_orbit_eV_per_atom": 0.11, "band_gap_with_spin_orbit_eV": 0.0, "states_at_fermi_level_with_spin_orbit_per_eV_per_atom": 0.36, "dimensions_of_bonding": 3, "is_polar": false, "nearest_neighbours_Å": {"Ag–Sn": 2.83, "Ag–Ag": 2.9}, "neighbours": {"Ag1": "6 Sn (2 at 2.83 and 4 at 2.87 Å) and 2 Ag at 2.92 Å", "Ag2": "3 Ag (2 at 2.90 and 1 at 2.92 Å) and 7 Sn at 2.92 to 3.04 Å", "Sn1": "5 Ag at 2.83 to 3.03 Å and 6 Sn (2 at 3.28, 2 at 3.61 and 2 at 3.70 Å)", "Sn2": "5 Ag (2 at 2.87, 2 at 3.00 and 1 at 3.04 Å) and 6 Sn (1 at 2.98 and 5 at 3.61 to 3.70 Å)"}, "lowest_mixture_of_other_formulas": [{"formula": "Sn", "share_of_atoms": 0.571}, {"formula": "Ag", "share_of_atoms": 0.429}], "energy_above_that_mixture_meV_per_atom": 108}, "notes_on_the_results": {"notes": ["The relaxed crystal is itself among the listed phases, one from Alexandria.", "No lower state came from starting with parallel spins."]}, "run_times": {"relaxation_and_ground_state": ["The learned potential PET-MAD, first guess at the structure, which DFT may not use (7 atoms): 17 s on 4 vCPUs (AMD EPYC).", "r²SCAN single point, 5 runs (7 atoms): from 10 s (60 k-points, spin-polarised) to 26 s (243 k-points, spin-polarised, light settings) on 4 vCPUs (Intel Xeon), summing to 77 s.", "r²SCAN relaxation, 2 runs (7 atoms): 10 s (243 k-points, 7 steps) and 14 s (576 k-points, 5 steps) on 16 vCPUs (AMD EPYC).", "r²SCAN single point with band energies (7 atoms, 315 k-points, bands at 400 k-points): 34 s on 4 vCPUs (Intel Xeon Platinum 8488C).", "r²SCAN single point with density of states (7 atoms, 135 k-points, 1,080-point k-mesh for the density of states): 26 s on 4 vCPUs (Intel Xeon Platinum 8375C).", "r²SCAN+SOC single point with density of states (7 atoms, 135 k-points, 1,080-point k-mesh for the density of states): 4 s on one H100 GPU.", "Together these used 17 vCPU-minutes and 4 s of an H100."]}}